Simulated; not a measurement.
{"formula": "Sc2ZnSn2", "space_group": "P4/mbm", "property": "band gap", "method": {"name": "HSE06, without phonons or spin–orbit coupling", "program": "dft", "known_error": "In our tests HSE06 closed several narrow gaps, of up to 0.3 eV, and an optical one of 0.75 eV. A zero can also be false where the real crystal has a lower symmetry."}, "values": {"band_gap_eV": 0.0, "band_gap_with_spin_orbit_eV": null}, "structure": {"cell": {"a": 7.135, "c": 4.321}, "sites": [["Sc", "4g", 0.1697, 0.6697, 0], ["Zn", "2b", 0, 0, 0.5], ["Sn", "4h", 0.3608, 0.8608, 0.5]], "relaxed_in": "r²SCAN", "starting_structure": "a calculated one from the Alexandria database"}, "ground_state": {"method": "r²SCAN", "program": "dft", "energy_above_hull_meV_per_atom": 129, "band_gap_eV": 0.0, "band_gap_with_spin_orbit_eV": 0.0, "magnetic_order": "none"}, "notes_on_the_results": {"notes": ["HSE06 with spin–orbit coupling wasn't run, since so plain a metal would have no gap with it either."]}, "run_times": {"this_property": ["HSE06 single point with band energies (10 atoms, 64 k-points, bands at 7 k-points): 38 s on 16 vCPUs (Intel Xeon)."]}}